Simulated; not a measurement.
{"formula": "MoO3", "space_group": "Pna2_1", "property": "Seebeck coefficient against doping and temperature", "of": {"carriers": "electrons"}, "method": {"name": "Boltzmann equation at a constant relaxation time, on r²SCAN's bands with spin–orbit coupling", "program": "The DFT code and BoltzTraP2 26.3.1", "known_error": "In our only tests with gaps over 1 eV in r²SCAN, on three oxides and TiCoSb, whose gaps reach 2.2 eV, it fell short of all 14 measured coefficients, typically by a third."}, "notes": ["BoltzTraP2 interpolated the bands from 443 k-points that symmetry leaves distinct, and misses further points near the edges by about 1 meV.", "Each mass is that of one parabolic band with as many electrons and the same conductivity or Seebeck coefficient.", "The values without an axis are for grains of all orientations side by side.", "While one sign of carrier conducts, the coefficient depends on how the relaxation time changes with energy, and not on its length. The second set of values has scattering in proportion to the density of states, which in doped crystals missed measurements by more, nearly always falling short, and sometimes had the wrong sign.", "The highest power factor is sought among the dopings of 10¹⁷ to 10²¹ per cm³ that give the coefficient the carriers' own sign, and leave the Fermi level within 0.5 eV of the gap.", "Doping only moves the Fermi level in the static crystal's bands, which is crude at 10²¹ per cm³. Phonon drag and polarons are left out, and whether the crystal can be so doped or so heated isn't calculated.", "The remaining notes are on the crystal's structure and ground state.", "The gap in r²SCAN is typically 20 to 30% too narrow, by our tests."], "structure": {"cell": {"a": 5.587, "b": 5.423, "c": 7.163}, "sites": [["Mo", "4a", 0.0834, 0.006, 0], ["O", "4a", 0.0083, 0.9309, 0.2479], ["O", "4a", 0.1987, 0.2867, 0.4594], ["O", "4a", 0.2488, 0.271, 0.0362]], "relaxed_in": "r²SCAN", "starting_structure": "a calculated one from the Materials Project"}, "values": {"net_doping_per_cm3": [1e+18, 1e+19, 1e+20, 1e+21], "seebeck_coefficient_microvolt_per_K": {"300 K": [-557, -363, -197, -71], "600 K": [-684, -487, -295, -119], "900 K": [-735, -537, -340, -151]}, "seebeck_coefficient_with_scattering_by_density_of_states_microvolt_per_K": {"300 K": [-459, -264, -96, -62], "600 K": [-595, -399, -216, -99], "900 K": [-674, -477, -286, -128]}, "seebeck_coefficient_by_axis_microvolt_per_K": {"a": {"300 K": [-562, -368, -201, -67], "600 K": [-683, -485, -292, -114], "900 K": [-731, -532, -336, -146]}, "b": {"300 K": [-564, -370, -203, -67], "600 K": [-684, -486, -293, -114], "900 K": [-731, -533, -336, -146]}, "c": {"300 K": [-554, -359, -194, -74], "600 K": [-685, -488, -296, -122], "900 K": [-738, -540, -343, -154]}}, "conductivity_over_relaxation_time_1e18_per_ohm_m_s": {"300 K": [0.038, 0.38, 3.5, 32], "600 K": [0.033, 0.33, 3.3, 31], "900 K": [0.032, 0.32, 3.1, 30]}, "conductivity_over_relaxation_time_by_axis_1e18_per_ohm_m_s": {"a": {"300 K": [0.023, 0.22, 2.1, 19], "600 K": [0.02, 0.2, 2.0, 18], "900 K": [0.019, 0.19, 1.8, 17]}, "b": {"300 K": [0.021, 0.21, 2.0, 18], "600 K": [0.019, 0.19, 1.8, 17], "900 K": [0.018, 0.18, 1.7, 16]}, "c": {"300 K": [0.071, 0.71, 6.4, 58], "600 K": [0.061, 0.61, 6.0, 58], "900 K": [0.059, 0.59, 5.8, 57]}}, "fermi_level_above_the_conduction_band_bottom_eV": {"300 K": [-0.1, -0.04, 0.04, 0.17], "600 K": [-0.27, -0.15, -0.02, 0.15], "900 K": [-0.46, -0.28, -0.09, 0.13]}, "conductivity_mass_in_electron_masses": {"300 K": [0.74, 0.74, 0.8, 0.89], "600 K": [0.85, 0.85, 0.86, 0.91], "900 K": [0.89, 0.89, 0.9, 0.93]}, "seebeck_mass_in_electron_masses": {"300 K": [1.6, 1.7, 2.0, 2.5], "600 K": [2.2, 2.2, 2.3, 2.2], "900 K": [2.2, 2.2, 2.2, 2.1]}, "highest_power_factor_over_relaxation_time_1e10_W_per_m_K2_s": {"300 K": 20, "600 K": 47, "900 K": 69}, "doping_at_that_power_factor_per_cm3": {"300 K": 5e+20, "600 K": 6e+20, "900 K": 8e+20}, "seebeck_coefficient_at_that_power_factor_microvolt_per_K": {"300 K": -118, "600 K": -153, "900 K": -166}, "gap_of_these_bands_eV": 2.18}, "ground_state": {"method": "r²SCAN", "program": "dft", "energy_above_hull_meV_per_atom": 0, "magnetic_order": "none"}, "notes_on_the_results": {"notes": ["The bands have a gap of 2.18 eV, against a gap of 2.19 eV without spin–orbit coupling.", "Within 0.3 eV of their bottom, the conduction bands have minima at a point near k = (0.5, 0.5, 0.1) (2 valleys), at Γ (one valley, 0.07 eV higher) and at Γ (one valley, 0.18 eV higher). Here k is in the reciprocal axes of the conventional cell. Valleys with a barrier of under 15 meV between them count as one.", "The remaining notes are on the crystal's structure and ground state.", "The crystal's relaxation began in space group Pc with 16 atoms in the primitive cell, and ended within 0.03 Å of the higher symmetry of space group Pna2_1."]}, "run_times": {"this_property": ["r²SCAN+SOC single point with band energies, 4 runs (16 atoms, 48 k-points): from 15 s (bands at 31 k-points) to 65 s (bands at 223 k-points) on 16 vCPUs (AMD EPYC), summing to 2.4 min.", "BoltzTraP2, band interpolation and Boltzmann transport (16 atoms, 32 bands, 443 irreducible k-points): 42 s on 4 vCPUs (AMD EPYC).", "BoltzTraP2, band interpolation and search for valleys (16 atoms, 32 bands, 443 irreducible k-points): 16 s on 4 vCPUs (AMD EPYC).", "Together these used 42 vCPU-minutes."]}}